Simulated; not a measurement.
{"formula": "KZnAs", "space_group": "P-6m2", "property": "piezoelectric response", "method": {"name": "r²SCAN+rVV10, from the Berry phases and stresses of strained cells, the Born charges and the vibrations at Γ, at 0 K, with the response to a field in r²SCAN", "program": "dft", "known_error": "In our tests of r²SCAN on three crystals like wurtzite, d₃₃ was 2 to 20% from the measured one, and a soft crystal's coefficients, or those whose electrons' and atoms' parts largely cancel, can be much further off."}, "notes": ["The coefficients are the independent ones of one domain, in Voigt's notation, with x along a and y in the plane of a and b. e is for a held strain, and d for a free crystal. Both change sign in the inverted crystal.", "The remaining notes are on the crystal's structure and ground state.", "A real form can lie above another if it is made at high pressure or temperature. DFT can also misrank two forms, as r²SCAN puts rutile above anatase, and hcp Co above bcc."], "caution": "Some of these results are doubtful; see the notes after them.", "structure": {"cell": {"a": 4.185, "c": 5.116}, "sites": [["K", "1a", 0, 0, 0], ["Zn", "1d", "1/3", "2/3", 0.5], ["As", "1f", "2/3", "1/3", 0.5]], "relaxed_in": "r²SCAN+rVV10", "starting_structure": "a calculated one from the Materials Project"}, "values": {"largest_longitudinal_e_C_per_m2": 0.12, "largest_longitudinal_d_pC_per_N": 1.5, "largest_shear_d_pC_per_N": 2.9, "size_of_hydrostatic_d_pC_per_N": 0.0, "largest_longitudinal_g_mV_m_per_N": 11.7, "largest_thickness_coupling_k2_percent": 0.1, "largest_shear_thickness_coupling_k2_percent": 0.3, "largest_clamped_film_e31f_C_per_m2": 0.15, "largest_harvesting_figure_GPa": 0.19, "e_C_per_m2": {"e22": -0.12}, "d_pC_per_N": {"d22": -1.5}, "elastic_constants_GPa": {"C11": 115, "C12": 34.2, "C13": 7.8, "C33": 50.0, "C44": 15.1}}, "ground_state": {"method": "r²SCAN+rVV10", "program": "dft", "energy_above_hull_meV_per_atom": 10, "magnetic_order": "none"}, "notes_on_the_results": {"notes": ["The longitudinal e is largest in size along the lattice's [1 −1 0], at −0.12 C/m². Of that, −0.49 comes from the electrons with the atoms held, and +0.37 from the atoms' shifts, to which the vibration at 248 cm⁻¹ (52% Zn and 48% As, by kinetic energy) gives +0.36.", "A plate's most nearly longitudinal thickness vibration has a coupling k² of up to 0.1%, with the plate's normal along the lattice's [1 −1 0]. Along it, the static permittivity with the cell held is 14.1, and the stiffness against stretching is 115 GPa. A shear thickness vibration's k² is up to 0.3%, with the normal along a. Its motion is along (x, y, z) = (0.00, 1.00, 0.00), with an e of 0.12 C/m² in size and a stiffness at zero field of 40.6 GPa. The static permittivity along that normal is 14.1.", "In a film that its substrate holds in the plane, the transverse coefficient e₃₁,f, which is the charge on its faces for a stretch in the plane, is up to 0.15 C/m² in size, with the film's normal along the lattice's [1 −1 0]. With that normal, e₃₁,f is +0.15 C/m² for a stretch along (x, y, z) = (0.50, 0.87, 0.00), against +0.01 for one across that. Of the +0.15, +0.64 comes from the electrons with the atoms held, and −0.49 from the atoms' shifts, to which the vibration at 248 cm⁻¹ (52% Zn and 48% As, by kinetic energy) gives −0.46. The harvesting figure e₃₁,f²/ε is up to 0.19 GPa, with the normal along the lattice's [1 −1 0], where the film's relative permittivity is 14.1.", "In size, the largest longitudinal d is 1.5 pC/N, along the lattice's [1 −1 0]. The largest voltage coefficient g of a plate with electrodes on its faces, which is d over the free crystal's permittivity, both along its normal, is 11.7 mV m/N, along the lattice's [1 −1 0]. The largest shear coefficient of any cut is 2.9 pC/N in size, with the field along a, and the shear in a plane that contains the field. The crystal isn't polar, so an equal pressure on all sides gives no polarisation.", "The electrons' and the atoms' parts largely cancel, so e and the figures that follow from it are rough.", "The remaining notes are on the crystal's structure and ground state.", "The crystal lies 10 meV per atom above another structure of this formula, a measured one (COD 7221178) in space group P6_3/mmc.", "At its size, the gap in r²SCAN+rVV10 is typically 20 to 40% too narrow, by our tests, and can be under half the real one."]}, "run_times": {"this_property": ["r²SCAN+rVV10 finite-difference Γ-point phonons with their ground state (3 atoms, 384 k-points): 58 s on 4 vCPUs (Intel Xeon).", "r²SCAN DFPT permittivity and Born charges with their ground state (3 atoms, 384 k-points, 800-point k-mesh for the density and further k-points of its own for the field's response): 52 s on 4 vCPUs (AMD EPYC).", "r²SCAN+rVV10 single point with Berry-phase polarisation, 5 runs (3 atoms, 1,089 k-points): 13 to 37 s each on 4 vCPUs (Intel Xeon), summing to 2.1 min.", "Together these used 16 vCPU-minutes."]}}